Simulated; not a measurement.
{"fragment": "N(CH3)2", "formula": "C2H6N", "covered_by": "Si*, 16 in the cell, or 8.8 a nm²", "face": "C54-TiSi₂(111)", "about": "Part of a network of reactions for the thermal atomic layer deposition of TiSi2 on itself. The slab was cut from the crystal at rev-vdW-DF2's lattice (a = 4.805, b = 8.267, c = 8.541 Å), and is 6.9 Å thick, with its lowest 42% of atoms held and Si outermost. In rev-vdW-DF2 it had the lowest surface energy of 26 endings of 9 low-index faces that aren't polar, each in its smallest cell, at chemical potentials midway between those of the film's equilibria with its two neighbouring solids. In rev-vdW-DF2's tests of this slab with Cl, CO and an adatom, a finer k-mesh than the energies' moved an energy of adsorption by up to 0.01 eV (1.1%), a wider cell (where the site was the same) by 0.006 eV (0.5%), and more held layers by 0.04 eV (3.5%), where the percentages are of those energies' mean size. The film is taken to be this form of the crystal, though it may grow in another, or be amorphous.", "method": "Plane-wave PAW DFT in our DFT code. rev-vdW-DF2 made the structures and vibrations, from starts that learned potentials proposed, and r²SCAN+rVV10, optB88-vdW and RPBE are single points on those structures. optB88-vdW is close kin to rev-vdW-DF2, so their agreement shows little. RPBE has no dispersion, so it binds large fragments too weakly, to the slab and to each other. A star marks what is adsorbed. Energies are electronic, with no zero-point energy unless they say so. PET-MAD ran with D3 dispersion. The slab is Ti32Si64, with its lowest 40 atoms held, in a cell of 1.82 nm² by 25 Å, with a dipole correction. Its k-mesh is 2×2 shifted for structures and 2×2 shifted for energies, which are extrapolated from a Gaussian smearing of 0.2 eV. Each energy had a search for lower electronic states. rev-vdW-DF2's also tested for a magnet, and the other methods have spin only where it found one. In a bond or a structure the slab's atoms are marked (s) and the layer's (l), and z is from the slab's highest atom under the layer alone. Atoms count as bonded within 1.22 times the sum of their covalent radii plus 0.1 Å, and hollows of different stacking aren't told apart. Wavenumbers are with the slab held still, so by the reduced mass the stretch of a bond to one of its atoms is too low, by up to about half where that atom is much the lighter. The layer is held still too, so the stretch of a heavy atom's bond to one of its light atoms can be several times too low. The layer serves as the surface. Its atoms stay near their places in the lowest arrangement found in which all touch the slab, and none of the slab's moves by over about 1.8 Å. Each energy is taken against that layer alone. Whatever the equation names is added to the whole layer. Whether such a layer would form, or last at a process's temperature, isn't tested here.", "the_layer_alone_in_rev-vdW-DF2": {"copies_by_their_bonds": {"Si to 2 Si and 1 Ti": 7, "Si to 4 Si and 2 Ti": 5, "Si to 2 Si and 2 Ti": 2, "Si to 3 Si and 2 Ti": 1, "Si to 1 Si and 1 Ti": 1}, "contacts_of_bonding_length_between_copies": {"Si–Si": 14}, "it_rebuilds_the_face": "It moves atoms of the slab by up to about 1.2 Å."}, "known_errors": ["Against 9 binding energies of H, O and small molecules on Ru, Rh and Ir, derived from measurements, the mean absolute error was 0.33 eV (29% of the mean size) in rev-vdW-DF2, 0.49 (43%) in r²SCAN+rVV10, 0.33 (29%) in optB88-vdW and 0.29 (25%) in RPBE. In rev-vdW-DF2, all of them were too strong. RPBE's error is mostly that of NH₃ and two alkanes, which it binds too weakly or not at all. In rev-vdW-DF2, 7 differences between them of over 0.2 eV (0.61 on average) were 25% off, and 100% had the right sign. So rev-vdW-DF2 missed our pass mark (0.2 eV and 25%, with differences under 50% off and 85% right in sign). Trends between faces are barely tested. No measured case had a halogen, a precursor or a large ligand, or was on Mo or a compound.", "That check is of clean faces. Among spectators only two values were checked, water's binding among O on Ru and CO's barrier to burning among O on Rh (with 0.44 of a layer, against the measured 0.5), and the mean absolute error was 0.18 eV (20% of the mean size) in rev-vdW-DF2, 0.33 (37%) in r²SCAN+rVV10, 0.18 (21%) in optB88-vdW and 0.27 (30%) in RPBE. These are too few for a pass.", "A lower arrangement may exist. A fragment that is no step's reactant has seldom had such a start.", "Of 161 random states and tops on covered faces, a search twice as long from another seed found one lower by over 0.1 eV for 29 (18%), by 1.12 eV at most, and only a higher one for 25. It found one for 1 of the 2 that had none.", "In 14 random cases with no spin in the narrower cells, VASP's r²SCAN+rVV10 gave the saddles' heights over their two ends within 0.008 eV of this program's on average (1.0% of their mean size), and 0.04 eV at worst."], "search": "The learned potential PET-MAD relaxed 112 starts, and then 64 changes to the lowest. Another learned potential relaxed the lowest again, with more starts. DFT relaxed 3 of the proposed structures.", "reaction": "2 CH4(g) + NH3(g) → N(CH3)2* + 2.5 H2(g)", "its_energy_eV": {"covered": {"rev-vdW-DF2": 1.01, "r²SCAN+rVV10": 1.14, "optB88-vdW": 1.0, "signs": "agree"}, "clean": {"rev-vdW-DF2": 0.96, "r²SCAN+rVV10": 1.14, "optB88-vdW": 0.92, "RPBE": 2.11}}, "rise_from_the_clean_face_eV": {"rev-vdW-DF2": 0.04, "r²SCAN+rVV10": -0.01, "optB88-vdW": 0.08, "signs": "too near zero to tell"}, "in_rev-vdW-DF2": {"bonded": "N to 2 Si", "bonded_on_the_clean_face": "N to 1 Si and 1 Ti", "bonds_to_the_slab_Å": {"N5–Si(l)": [1.92], "N5–Si(s)": [1.94]}, "own_bonds_Å": {"C1–H2": 1.1, "C1–H3": 1.1, "C1–H4": 1.1, "C1–N5": 1.48, "N5–C6": 1.48, "C6–H7": 1.1, "C6–H8": 1.1, "C6–H9": 1.1}, "bader_charge_e": -0.81, "bader_charges_e": {"C1": 0.28, "H2": 0.03, "H3": 0.03, "H4": 0.02, "N5": -1.52, "C6": 0.28, "H7": 0.02, "H8": 0.03, "H9": 0.03}, "work_function_eV": {"the_layer_alone": 4.85, "with_it": 4.48}, "wavenumbers_cm-1": "104 172 196 239 268 274 282 461 479 875 1001 1066 1095 1133 1199 1378 1405 1412 1419 1433 1437 2918 2925 2993 2995 3001 3022"}, "notes": ["Some of the clean face's values are from a cell of another width."], "doubts": ["Some of these results are doubtful; see the notes after them."], "notes_on_the_results": {"doubts": ["N(CH3)2* moves an atom of the slab or the layer by 1.11 Å, so it doesn't simply lie on the face as that was cut."]}, "run_times": ["a search for a fragment's layers with the learned potential PET-MAD (136 atoms): 6,369 s on 16 vCPUs (AMD EPYC).", "anneals by molecular dynamics, and relaxations with a learned potential, and not DFT (112 atoms): 98 s on one shared H100.", "relaxations with a learned potential, and not DFT, 2 runs (112 to 121 atoms): 3 to 33 s each on one shared H100.", "rev-vdW-DF2 relaxation of a slab in our DFT code, 8 runs (112 to 121 atoms): 106 to 473 s each on 16 vCPUs (AMD EPYC, Intel Xeon).", "rev-vdW-DF2 single point on a slab in our DFT code, with a search for lower electronic states, 4 runs (112 to 121 atoms): 51 to 234 s each on 16 vCPUs (AMD EPYC, Intel Xeon).", "a search for a fragment's poses with the learned potential PET-MAD (121 atoms): 851 s on 16 vCPUs (AMD EPYC).", "r²SCAN+rVV10 single point on a slab in our DFT code, with a search for lower electronic states, 2 runs (112 to 121 atoms): 117 to 139 s each on 16 vCPUs (AMD EPYC).", "optB88-vdW single point on a slab in our DFT code, with a search for lower electronic states, 2 runs (112 to 121 atoms): 46 to 56 s each on 16 vCPUs (AMD EPYC).", "RPBE single point on a slab in our DFT code, with a search for lower electronic states, 2 runs (112 to 121 atoms): 30 s each on 16 vCPUs (AMD EPYC).", "rev-vdW-DF2 force constants of an adsorbate by finite differences in our DFT code, 2 runs (121 atoms): 559 to 644 s each on 16 vCPUs (AMD EPYC)."]}